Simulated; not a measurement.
{"formula": "Cs2Sr2BiSb", "space_group": "P4mm", "property": "refractive index and optical absorption", "method": {"name": "r²SCAN+rVV10 by independent particles, moved to HSE06's gap, without excitons, local fields, phonons or spin–orbit coupling", "program": "dft", "known_error": "In our tests on 54 crystals with direct gaps over 1.2 eV, it missed the refractive index measured below the gap by 3% on average, while Abbe numbers were about a quarter too high, and absorption near the edge was often only half the measured."}, "notes": ["If p, d or f levels of Bi and Sb form a band edge, spin–orbit coupling mixes them, which can brighten a weak or forbidden transition, though not one that parity forbids.", "The onsets share the error of HSE06's gap. In our tests on 56 compounds of Tl, Pb or Bi, HSE06 without spin–orbit coupling missed the measured gap by 0.5 eV on average, and was usually too wide.", "The remaining notes are on the crystal's structure and ground state.", "Without spin–orbit coupling, the gap in r²SCAN+rVV10 of a compound of Pb, Bi or Po can be far wider than the real one, as it is in PbTe and Bi₂Te₃.", "With spin–orbit coupling a gap in r²SCAN+rVV10 is usually too narrow, so it needn't be nearer the real one than the gap without."], "caution": "Some of these results are doubtful; see the notes after them.", "structure": {"cell": {"a": 5.705, "c": 8.874}, "sites": [["Cs", "1a", 0, 0, 0], ["Cs", "1b", 0.5, 0.5, 0.2612], ["Sr", "2c", 0.5, 0, 0.6353], ["Bi", "1a", 0, 0, 0.4329], ["Sb", "1b", 0.5, 0.5, 0.8273]], "relaxed_in": "r²SCAN+rVV10", "starting_structure": "a calculated one from the Open Quantum Materials Database"}, "values": {"refractive_index_at_long_wavelengths": 2.51, "electronic_permittivity": 6.3, "refractive_index_at_589_nm": 3.26, "refractive_index_at_589_nm_by_polarisation": {"across c": 3.19, "along c": 3.4}, "birefringence_at_long_wavelengths": 0.016, "birefringence_at_589_nm": 0.217, "abbe_number": null, "onset_of_direct_absorption_at_1_per_μm_eV": 2.07, "onset_above_band_gap_eV": 0.45, "onset_of_direct_absorption_at_10_per_μm_eV": 2.29, "direct_absorption_at_589_nm_per_μm": 1.8, "efficiency_of_an_ideal_solar_cell_0.5_μm_thick_by_direct_absorption_percent": 17.6}, "ground_state": {"method": "r²SCAN+rVV10", "program": "dft", "energy_above_hull_meV_per_atom": 0, "magnetic_order": "none"}, "notes_on_the_results": {"notes": ["Every transition is moved up by 0.18 eV, which makes the least direct gap 1.72 eV, as in HSE06. The band gap in HSE06 is 1.62 eV, and without phonons nothing is absorbed between the two.", "The transition across r²SCAN+rVV10's least direct gap, at Γ, is weak: its Kane energy 2|p|²/m is 0.35 eV, as a mean over polarisations (0.53 across c and 0.00 along c). That is summed over the 2 transitions within about 0.03 eV of the lowest. The first transition at that point whose mean Kane energy is 1 eV or more lies 0.33 eV higher.", "Direct absorption that is under 1 per μm, but can still matter in a thick piece, begins at the least direct gap of 1.72 eV.", "The polarisations' onsets lie close together: their spread, from where one reaches 1 per μm to where all do, is 0.05 eV.", "Up to 9 eV, the mean ε₂, smoothed by 0.1 eV, has peaks of 11 at 3.3 eV, 11 at 3.9 eV and 2.5 at 6.1 eV.", "Light of 589 nm lies above the direct gap, so the index there is the real part of a complex one, which we haven't tested and which can change fast with the wavelength. The mean index rises by 0.4618 from 656 to 486 nm, for an Abbe number of 4.9, which doesn't count, since the crystal absorbs at or near those wavelengths.", "Sunlight (AM1.5G) offers 24.8 mA/cm² above the band gap of 1.62 eV, of which a film 500 nm thick on a mirror, with no reflection at its front, absorbs 14.6 by direct transitions. With only the radiative loss of a perfect absorber with that gap, a film's efficiency would be 17.6%.", "Spin–orbit coupling, which is left out, narrows the least direct gap by 0.41 eV, and may move the onsets by as much. The absorption at 589 nm could then be much stronger. A solar cell's efficiency could be far from this one."]}, "run_times": {"this_property": ["HSE06 single point with band energies (6 atoms, 75 k-points, bands at 5 k-points): 13 s on 16 vCPUs (AMD EPYC).", "r²SCAN+rVV10 single point with independent-particle optics (6 atoms, 64 k-points, 92 bands, k·p interpolation between the k-points): 36 s on 4 vCPUs (Intel Xeon).", "r²SCAN+rVV10 single point with independent-particle optics (6 atoms, 64 k-points, 1 k-point for the optics, 25 empty bands): 20 s on 4 vCPUs (Intel Xeon).", "Together these used 7.2 vCPU-minutes."]}}